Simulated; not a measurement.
{"formula": "Sc2Ru4Al3", "space_group": "P-3m1", "property": "Bader charges", "method": {"name": "r²SCAN, with Bader's analysis of the density", "program": "our DFT code", "known_error": "In our tests on over 100 crystals, our DFT code's and VASP's mean charges of an element differed by 0.01 e in the median, and by about 0.3 e at most, in perchlorates, where our DFT code's match a calculation with all the electrons."}, "notes": ["Sites are numbered by element in the order of the structure's list, and are given only where an element's atoms differ by 0.05 e or more.", "A Bader charge is not an oxidation state: in a salt it's usually smaller, and in an alloy it also counts how the atoms share the space.", "Our own script averages the atoms' charges, and gives any maximum of the density on a bond between two like atoms of a non-metal or metalloid to those atoms.", "Electrons between the atoms, as in an electride, count as an atom's unless the density has a maximum there."], "structure": {"cell": {"a": 4.37, "c": 8.19}, "sites": [["Sc", "2d", "1/3", "2/3", 0.2136], ["Ru", "2c", 0, 0, 0.3501], ["Ru", "2d", "1/3", "2/3", 0.8916], ["Al", "1a", 0, 0, 0], ["Al", "2d", "1/3", "2/3", 0.58]], "relaxed_in": "r²SCAN", "starting_structure": "a calculated one from the Alexandria database"}, "values": {"mean_charges_e": {"Sc": 1.51, "Ru": -1.82, "Al": 1.43}, "charges_of_unlike_sites_e": {"Ru1": -1.9, "Ru2": -1.75, "Al1": 1.53, "Al2": 1.37}, "mean_basin_volumes_Å3": {"Sc": 9.5, "Ru": 22.7, "Al": 8.6}}, "ground_state": {"method": "r²SCAN", "program": "our DFT code", "energy_above_hull_meV_per_atom": 35, "magnetic_order": "none"}, "notes_on_the_results": {"notes": ["The remaining notes are on the crystal's structure and ground state.", "The crystal's relaxation began in space group C2/m with 9 atoms in the primitive cell, and ended within 0.03 Å of the higher symmetry of space group P-3m1."]}, "run_times": {"this_property": ["Our DFT code, r²SCAN single point with Bader charges (9 atoms, 720 k-points): 16 s on 16 vCPUs (AMD EPYC)."]}}